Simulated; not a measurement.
{"formula": "Cu3Au6Zn2", "space_group": "P-1", "property": "Mössbauer parameters", "of": {"nucleus": "197Au"}, "method": {"name": "r²SCAN", "program": "dft", "known_error": "Those of linear gold(I) were 11 to 38% too small, and those of square-planar gold(III) up to 1.9 mm/s off, most of all where the measured one is near zero."}, "notes": ["Spin–orbit coupling is left out, which can move the gradients at and beside Au. In our tests it moved some heavy elements' by next to nothing, and Bi's in Bi₂Se₃ by over half.", "Where the asymmetry is near 1, the signs and Vzz's axis say little."], "caution": "Some of these results are doubtful; see the notes after them.", "structure": {"cell": {"a": 4.696, "b": 4.884, "c": 7.543, "alpha": 89.86, "beta": 85.47, "gamma": 77}, "sites": [["Cu", "1a", 0, 0, 0], ["Cu", "2i", 0.1078, 0.8468, 0.6329], ["Au", "2i", 0.2572, 0.4791, 0.8938], ["Au", "2i", 0.3255, 0.2957, 0.5342], ["Au", "2i", 0.427, 0.0931, 0.1822], ["Zn", "2i", 0.1884, 0.655, 0.2681]], "relaxed_in": "r²SCAN", "starting_structure": "a calculated one from the Alexandria database"}, "values": {"sites": {"Au1": {"isomer_shift_mm_per_s": null, "quadrupole_splitting_mm_per_s": 0.64, "Vzz_1e21_V_per_m2": 5.45, "asymmetry": 0.81, "Vzz_axis": "towards a neighbouring Au"}, "Au2": {"isomer_shift_mm_per_s": null, "quadrupole_splitting_mm_per_s": 0.97, "Vzz_1e21_V_per_m2": 9.06, "asymmetry": 0.29, "Vzz_axis": "at 46° to its shortest bond (to Zn)"}, "Au3": {"isomer_shift_mm_per_s": null, "quadrupole_splitting_mm_per_s": 0.71, "Vzz_1e21_V_per_m2": 6.39, "asymmetry": 0.52, "Vzz_axis": "at 68° to its shortest bond (to Cu)"}}}, "ground_state": {"method": "r²SCAN", "program": "dft", "energy_above_hull_meV_per_atom": 24, "magnetic_order": "none"}, "notes_on_the_results": {"notes": ["The parameters are for atoms at rest. Velocities are for the γ ray of 77.3 keV. The splitting has the sign of eQVzz, for the ground level's tabulated quadrupole moment Q of +547 mb (Stone, IAEA, INDC(NDS)-0833, 2021). A site's number counts its element's sites in the structure's order.", "At Au1 the isomer shift comes out as +1.06 mm/s.", "At Au1, a coarser mesh of k-points changes the quadrupole splitting by 0.04 mm/s.", "At Au2 the isomer shift comes out as +1.29 mm/s.", "At Au3 the isomer shift comes out as +0.96 mm/s.", "At Au3, a coarser mesh of k-points changes the quadrupole splitting by 0.05 mm/s.", "By Löwdin's projections in the DFT code, Au1's d orbitals hold 9.78 electrons, and dxy + dx²−y² − (dxz + dyz)/2 − dz² is 0.00, with z along the axis of Vzz; Au2's d orbitals hold 9.77 electrons, and dxy + dx²−y² − (dxz + dyz)/2 − dz² is −0.02, with z along the axis of Vzz; Au3's d orbitals hold 9.77 electrons, and dxy + dx²−y² − (dxz + dyz)/2 − dz² is −0.02, with z along the axis of Vzz. These counts move charge from anions to cations, so they compare only between sites with like neighbours, and to about 0.03 electron. A positive imbalance makes Vzz more positive, but uneven p orbitals, which aren't counted, often outweigh it.", "The isomer shift is against a source in Pt, from the density at the nucleus by a straight line that is fitted to the measured shifts of 12 sites. It misses those by nearly a fifth of their range, so the shift isn't given as a value."]}, "run_times": {"this_property": ["r²SCAN single point with electric field gradients (11 atoms, 1,188 k-points): 88 s on 16 vCPUs (Intel Xeon).", "r²SCAN single point with electric field gradients on a coarser k-mesh as a check (11 atoms, 540 k-points): 2.7 min on 4 vCPUs (Intel Xeon).", "r²SCAN single point (11 atoms, 540 k-points): 50 s on 16 vCPUs (AMD EPYC).", "Together these used 48 vCPU-minutes."]}}